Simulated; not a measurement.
{"formula": "YNi4B", "space_group": "P6/mmm", "property": "orbital make-up of the electronic states", "method": {"name": "r²SCAN, with Löwdin's projections of the states", "program": "our DFT code", "known_error": "In our tests on 61 crystals, our DFT code and VASP agreed within 0.05 eV on a centre and 1 point on a share nine times in ten, but another choice of orbitals often changes a share by 10 to 60% of itself, and typically moves a centre by 0.1 eV, or by 0.3 for an early metal's d and 0.7 for a metal's p."}, "notes": ["Our DFT code projects the states on free atoms' orbitals, made orthogonal by Löwdin's method, and our own script averages over energy, so counts and shares are approximate.", "A shell's centre is the mean energy of the middle 80% of its filled states, over all its element's atoms, and its marks are the means around their 10% and 90% points. Its count includes its share of the bonds, so a formally empty shell has one too.", "Energies are from the Fermi level, and states are counted down to −12 eV, or −17 for Y 4d and B 2p. A shell may have gaps between its marks, so its centre is a mean and needn't be a level. Weight in a distant band can pull a mark far out, and the centre too.", "Densities of states are of both spins, and are converged to about 5%, except beside narrow peaks and in dips. Those at the Fermi level are averaged over about 0.1 eV, so beside a steep edge they take in its tail.", "The rest of the states lies in shells that aren't named, such as most elements' outer s, or in no orbital, as between the atoms. Most metals' empty p shells aren't projected on, so their neighbours' counts and shares take in part of that weight.", "The d shell of Y is wide enough to take in part of the neighbours' states, so its weight in the filled states and at the Fermi level can be too high."], "structure": {"cell": {"a": 4.946, "c": 6.882}, "sites": [["Y", "1a", 0, 0, 0], ["Y", "1b", 0, 0, 0.5], ["Ni", "2c", "1/3", "2/3", 0], ["Ni", "6i", 0.5, 0, 0.2918], ["B", "2d", "1/3", "2/3", 0.5]], "relaxed_in": "r²SCAN", "starting_structure": "a calculated one from the Materials Project"}, "values": {"filled_shells": {"Y 4d": {"electrons_per_atom": 2.2, "centre_eV": -2.98, "lower_mark_eV": -6.5, "upper_mark_eV": -0.8}, "Ni 3d": {"electrons_per_atom": 8.8, "centre_eV": -2.16, "lower_mark_eV": -4.0, "upper_mark_eV": -0.7}, "B 2p": {"electrons_per_atom": 2.7, "centre_eV": -4.52, "lower_mark_eV": -6.7, "upper_mark_eV": -1.5}}, "states_at_the_fermi_level_per_eV_per_atom": 0.38, "mean_states_per_eV_per_atom_in_ranges_from_the_fermi_level": {"−1.5 to 0 eV": 1.33, "−0.3 to 0 eV": 0.39, "0 to 0.3 eV": 0.46, "0 to 1.5 eV": 0.54}, "shares_at_the_fermi_level_percent": {"Ni 3d": 62, "Y 4d": 13, "B 2p": 10, "the rest": 16}, "states_at_the_fermi_level_per_eV_per_atom_of_its_element": {"Y 4d": 0.28, "Ni 3d": 0.35, "B 2p": 0.22}}, "ground_state": {"method": "r²SCAN", "program": "our DFT code", "energy_above_hull_meV_per_atom": 0, "magnetic_order": "none"}, "notes_on_the_results": {"notes": ["Within 1.5 eV of the Fermi level the density of states, per eV and atom and averaged over about 0.1 eV, is highest (2.23) at the lower end of that range. Within 1.5 eV of the Fermi level it is lowest (0.37) at −0.05 eV."]}, "run_times": {"this_property": ["Our DFT code, r²SCAN single point with density of states (12 atoms, 320 k-points, 2,250-point k-mesh for the density of states): 13 s on 16 vCPUs (AMD EPYC)."]}}